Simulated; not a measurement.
{"formula": "SrGeOSe2", "space_group": "P2_12_12_1", "property": "elastic stiffness", "method": {"name": "r²SCAN, from the stresses under strains of about 1% with the atoms relaxed, at 0 K", "program": "dft", "known_error": "In our tests of r²SCAN on semiconductors and insulators without moments, the bulk modulus was typically 6% from the measured one (167 crystals), and the shear modulus 4%, mostly too high (57)."}, "notes": ["The constants are the independent ones, in Voigt's notation, with x along a and y in the plane of a and b.", "The first three moduli are a polycrystal's, as Hill's means of Reuss's and Voigt's bounds, and they give the sound speeds and the Debye temperature. The hydrostatic bulk modulus is a single crystal's, in the limit of zero pressure. The minimum conductivity is Cahill's estimate of what vibrations alone would carry in the same solid fully disordered, at high temperature, and isn't the crystal's.", "An elastically stable crystal can still have unstable vibrations.", "The remaining notes are on the crystal's structure and ground state.", "The gap in r²SCAN is typically 20 to 30% too narrow, by our tests."], "structure": {"cell": {"a": 4.695, "b": 8.38, "c": 12.666}, "sites": [["Sr", "4a", 0.0816, 0.0668, 0.146], ["Ge", "4a", 0.2325, 0.3393, 0.5671], ["O", "4a", 0.0209, 0.82, 0.0384], ["Se", "4a", 0.0777, 0.2502, 0.7297], ["Se", "4a", 0.079, 0.4132, 0.0324]], "relaxed_in": "r²SCAN", "starting_structure": "a calculated one from the Open Quantum Materials Database"}, "values": {"bulk_modulus_GPa": 24.9, "shear_modulus_GPa": 18.3, "young_modulus_GPa": 44.1, "poisson_ratio": 0.21, "elastically_stable": true, "elastic_constants_GPa": {"C11": 36.8, "C12": 12.5, "C13": 14.4, "C22": 62.8, "C23": 17.6, "C33": 41.4, "C44": 22.8, "C55": 22.9, "C66": 16.5}, "density_g_per_cm3": 4.45, "hydrostatic_bulk_modulus_GPa": 24.3, "bulk_modulus_bounds_GPa": [24.3, 25.6], "shear_modulus_bounds_GPa": [17.7, 18.9], "universal_anisotropy_index": 0.39, "bulk_over_shear_modulus": 1.36, "young_moduli_along_x_y_z_GPa": [31.1, 54.0, 33.0], "linear_compressibilities_along_x_y_z_per_TPa": [18.9, 8.22, 14.1], "longitudinal_sound_speed_km_per_s": 3.33, "transverse_sound_speed_km_per_s": 2.03, "mean_sound_speed_km_per_s": 2.24, "debye_temperature_K": 228, "minimum_lattice_thermal_conductivity_W_per_m_K": 0.48}, "measured": ["Measured: density 4.6 g/cm³ (orthorhombic, X-ray diffraction).", "Measured: density 4.6 g/cm³ (orthorhombic, calculated from X-ray cell)."], "ground_state": {"method": "r²SCAN", "program": "dft", "energy_above_hull_meV_per_atom": 0, "magnetic_order": "none"}, "run_times": {"this_property": ["r²SCAN relaxation in a fixed cell for the elastic constants, 7 runs (20 atoms, 36 k-points): from 26 s (3 steps) to 54 s (6 steps) on 16 vCPUs (AMD EPYC), summing to 5.1 min."]}}